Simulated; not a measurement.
{"series": "O in place of P at the dislocations of BP", "what_changes": "the dislocation", "about": "These values are gathered from the members' own records, and the series may have further members that aren't given here. A pair of members is compared in the methods that have both. The methods disagree on it if two put it in opposite orders, each by more than any stated margin, and it's otherwise too close to tell if one is within that margin. Signs are counted likewise. A percentage is null where the mean size is within the margin. Agreement between methods doesn't show that they're right.", "quantities": [{"quantity": "the binding energy at the best place found, with the Fermi level at mid-gap unless a note says otherwise, in eV (positive for attraction)", "methods_and_checks": ["Plane-wave PAW DFT, on periodic arrays of dislocations 1 to 4 nm apart. r²SCAN relaxed the structures, and the other methods are single points. This kind of calculation missed its small check against measurements. In Si, r²SCAN binds neutral O 44% and neutral B 90% more strongly than measured, and neutral Au 53% more weakly, though measurements average over sites. A weaker check of sites, mostly against images of nitride alloys, passed with 9 of 10: in eight cases in GaN, AlN and diamond (four from one experiment) r²SCAN puts the solute on the observed side of the core, as its size alone would, and in GaN it picks the dislocation that gathers more Al, but not the one that gathers more Mg. Binding energies in other hosts, and the charge levels, are unchecked."], "members": [{"member": "30° Shockley partial (B core)", "note": "Its charge is +1 at the core and 0 in the perfect crystal. Its record lists doubts.", "r²SCAN": 1.25, "HSE06": 1.43, "dielectric-dependent r²SCAN hybrid": 1.31}, {"member": "30° Shockley partial (P core)", "note": "Its charge is −1 at the core and 0 in the perfect crystal. Its record lists doubts.", "r²SCAN": 2.48, "HSE06": 2.53, "dielectric-dependent r²SCAN hybrid": 2.5}], "agreement": {"margin": 0.03, "all methods": {"on_each_member's_sign": {"agree": 2, "disagree": 0}, "on_each_pair's_order": {"agree": 1, "disagree": 0}}, "HSE06 against r²SCAN": {"on_each_member's_sign": {"agree": 2, "disagree": 0}, "on_each_pair's_order": {"agree": 1, "disagree": 0}, "mean_difference": 0.115, "mean_absolute_difference_as_percent_of_the_mean_size": 6.2, "mean_absolute_difference_in_changes_between_members_as_percent_of_their_mean_size": 10.6}, "dielectric-dependent r²SCAN hybrid against r²SCAN": {"on_each_member's_sign": {"agree": 2, "disagree": 0}, "on_each_pair's_order": {"agree": 1, "disagree": 0}, "mean_difference": 0.04, "mean_absolute_difference_as_percent_of_the_mean_size": 2.1, "mean_absolute_difference_in_changes_between_members_as_percent_of_their_mean_size": 3.3}}}]}